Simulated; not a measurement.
{"title": "A matched pair for the selective deposition of Ru: Ru(EtCp)(dmpd), with no inhibitor, on Ru(0001) and on SiO₂", "precursor": "Ru(EtCp)(dmpd) [(2,4-dimethylpentadienyl)(ethylcyclopentadienyl)ruthenium]", "co-reactant": "H₂ [hydrogen]", "series": ["Selective deposition: Ru(EtCp)(dmpd) [(2,4-dimethylpentadienyl)(ethylcyclopentadienyl)ruthenium], with no inhibitor, on two surfaces. The first is each member in turn, and the second is amorphous SiO₂ with 4.1 OH per nm²", "Selective deposition: each precursor, with no inhibitor, on two surfaces. The first is bare Ru(0001), and the second is amorphous SiO₂ with 4.1 OH per nm²", "Selective deposition: Ru(EtCp)(dmpd) [(2,4-dimethylpentadienyl)(ethylcyclopentadienyl)ruthenium], with no inhibitor, on two surfaces. The first is bare Ru(0001), and the second is each member in turn"], "method": "Plane-wave PAW DFT, on periodic slabs. Learned potentials quenched any glass and proposed the poses and paths, and r²SCAN+rVV10 refined the lowest, so it gives the structures, bond lengths and charges. The other functionals' energies are single points on those structures, with hybrids only where the slab has a gap. A lower pose or path may exist, and only a few sorts of first reaction were searched.", "known_errors": "Such calculations failed our test of whether they predict a measured selectivity. A kinetic rule, which we fixed beforehand, turned their energies into a call of growth on one surface, on the other, or with no selectivity. It was right for 22 of 50 published cases (44%), where always saying “no selectivity” is right for 25. Of the 25 selective cases it got 6 and had 3 backwards, and it called 9 of the other 25 selective. Where all the functionals agreed it was right for 19 of 38. On 24 further cases it got 11, as does that same guess. This tests the slabs, the energies and that rule together, and says nothing of any one energy's accuracy. The simpler comparisons of rates that are given here weren't tested themselves, and neither they nor the methods' agreement should be read as a forecast of whether or where a film grows. Each surface is one small, ideal patch, which is taken to stay as it is. A rate is that of the most reactive site that was found, however scarce, so a face with few such sites can seem as reactive as one with many. Steps, grain boundaries, dirt, later reactions, the precursor's decomposition in the gas and the growth of nuclei are left out, so a ratio of first steps' rates isn't a film's selectivity. This method's transition states missed our check against measurements: r²SCAN+rVV10 put 18 of 19, mostly of small molecules on silicon and metals, lower against the gas than experiments do, and was off by 0.38 eV on average (76% of their mean size, or 3.7 decades in a rate at 250 °C), and rev-vdW-DF2 by 0.30 eV (59%). A second check judged r²SCAN+rVV10's mean errors by pass marks that we fixed beforehand. Its measurements are mostly of small molecules, and its desorptions mostly of weakly bound ones, near 200 K. The 55 free-energy barriers to desorption from metals were 22% off, mostly too high, which passes, but is no better than guessing one value for all (rev-vdW-DF2 was 30% off, mostly too low, and misses). Without Au and Ag r²SCAN+rVV10's error is 32%, which would miss. The 31 on bare oxides and graphite were 18% off, which passes (rev-vdW-DF2 was 29% off, and misses). The 20 prefactors of desorption were 1.5 decades off, mostly too high, which only just passes, but is no better than guessing one value for all. The 16 free-energy barriers to a first reaction on metals were 26% off, mostly too low, which misses (rev-vdW-DF2 was 26% off, mostly too low, and misses). The 14 free-energy barriers to a layer's decomposition on metals were 51% off, mostly too high, which misses, and is no better than guessing one value for all (rev-vdW-DF2 was 50% off, and misses). The worst was four times too high, in a perfect layer that left its fragments no free site, and 3 more layers gave no value. The 10 chances that a precursor reacts at a collision were 4.2 decades off, too high in 8, which misses, and is no better than guessing one value for all (rev-vdW-DF2 was 4.0 decades off, too high in 8, and misses). About half of those references are our estimates from the dose that saturates a face, whereas the calculation is for its best site. The 12 chances that H₂ or CH₄ reacts at a collision with a metal were 1.6 decades off, too high in 12, which passes (rev-vdW-DF2 was 1.0 decades off, too high in 10, and passes). The 43 full layers' densities were 27% off, which misses. On metals the outcome was right for 42 of 43 molecules that react on heating, and 18 of 27 that leave whole, which misses. Another 5 of its slowest cases hadn't ended. No rate was checked for a precursor of Mo, Ru or Hf, on a native oxide, or for any precursor on a layer. The SiO₂ slab isn't in its lowest form. The values here count from the slab as it was prepared, unless they say otherwise.", "definitions": "Energies are electronic ones, in eV, with no zero-point term. A binding energy, a top and a reaction energy count from the surface and the molecule apart, and are negative where they lie lower. A reaction's top is its highest saddle, or what stands in for one, and its products may lie higher still. Its barrier is that top above the whole molecule's bound state, as it's given. No barrier was searched between that state and the gas or a path's start, so the desorption barrier is taken as the binding's size. A reaction's values are those of the site where its path was followed, and its product may lie lower at another. A table of the fastest reaction's rates takes each method's own fastest at each temperature. A star marks what is bound to the surface, and ·H a molecule or ligand that has taken up a hydrogen.", "rates": {"about": "Rates are by transition-state theory, from each named method's energies on r²SCAN+rVV10's structures, with a value for each temperature. The spread is the range of the methods' logarithms. rev-vdW-DF2 and optB88-vdW are close kin, so their agreement shows little. Gases are ideal, with their translation, rigid rotation, symmetry number and spin. Calculated vibrations are r²SCAN+rVV10's harmonic ones, of the whole molecule and of the surface's light atoms that it engages. A small imaginary one counts as real, and any under 50 cm⁻¹ is raised to that. Estimated vibrations come from a rule of ours, which turns a gas's rigid motions into soft vibrations and is fitted to calculated ones, so their prefactors are only typical ones. On 919 calculated states, most of them outside that fit, it misses the free energy's thermal part by 12% on average (about 13-fold in a rate at 280 °C), and by far more with bulky ligands, so it's shifted to match a like calculated state where there is one. Where H₂ meets a precursor's fragment, the estimate for a top or an added product is instead the median of the like calculated ones, which misses those by 7% on average. Every site is taken to cover 0.2 nm², to match the calculated one, to ignore its neighbours and to trap each molecule that strikes it while it's empty. Desorption follows from that by detailed balance. “At once” marks a constant over kT/h, about 10¹³ s⁻¹, where this theory fails and no spread is given. A reaction's rate is how fast an unreacted site is converted for good, if that were its only reaction. A product can fall back until its by-product leaves, or until a further step uses it up, which is assumed to take a second. Only the time that a site spends unreacted is counted, so a rate can exceed that step's. An H atom that splits off an arriving molecule on a metal is assumed not to return. The rate includes the wait for a molecule, so it can't exceed the collisions, and methods that all reach that limit may still differ on the barrier. Tunnelling, other conformers and a weakly bound molecule's free gliding are left out, so the spread isn't the whole error. These are single steps on an ideal face, and not rates of growth.", "celsius": [150, 250, 350], "pressures_Pa": {"precursor": 10, "co-reactant": 100}}, "surfaces": {"Ru(0001)": {"is": "bare Ru(0001)", "work_function_eV": {"r²SCAN+rVV10": 5.15}}, "SiO₂": {"is": "amorphous SiO₂ with 4.1 OH per nm²", "note": "This is one patch of 1.5 nm² of one glass, whose sites differ from each other and from other patches'. It has strained small rings, and hollows about 5 Å deep.", "slab's_band_edges_from_the_vacuum_eV": {"r²SCAN+rVV10": {"highest_filled": -8.15, "lowest_empty": -1.93}, "HSE06-D3(BJ)": {"highest_filled": -9.09, "lowest_empty": -1.75}}}}, "precursor_on_the_clean_surfaces": {"Ru(0001)": {"cell": "1.01 nm², 64 atoms before the gas, 3×3 k-points and 510 eV", "doubts": ["Some of these results are doubtful; see the notes after them."], "whole_molecule": {"shortest_distances_Å": {"its Ru to the face's Ru": 2.6, "its C to the face's Ru": 2.1}, "its_most_stretched_bond": "Ru–C, by 100%", "bader_charge_of_the_bound_molecule_e": -0.73, "binding_energy_eV": {"r²SCAN+rVV10": -3.23, "rev-vdW-DF2": -2.71, "optB88-vdW": -2.52, "spread": "0.71 eV (22%)"}, "vibrations": "calculated", "desorption": {"log10_prefactor_per_second_at_250_C": 19.5, "log10_rate_constant_per_second": {"r²SCAN+rVV10": [-21.1, -13.4, -8.1], "rev-vdW-DF2": [-14.9, -8.3, -3.9], "optB88-vdW": [-12.7, -6.5, -2.3], "spread": [8.4, 6.9, 5.8]}}}, "fastest_reaction_by_r²SCAN+rVV10_at_250_C": {"equation": "Ru(EtCp)(dmpd) → C₁₄H₁₉Ru* + H*, by C–H scission", "doubts": ["Its top is the highest structure on the lowest way through all that DFT's search calculated, and may be no true saddle.", "Some of these results are doubtful; see the notes after them."], "sort": "scission of one of its C–H bonds", "lengths_at_its_top_Å": {"C–H, parting": 1.54}, "bader_charge_of_the_gas's_atoms_at_its_end_e": -1.09, "barrier_eV": {"r²SCAN+rVV10": 0.22, "rev-vdW-DF2": 0.22, "optB88-vdW": 0.28, "spread": "0.06 eV (27%)"}, "top_eV": {"r²SCAN+rVV10": -3.01, "rev-vdW-DF2": -2.49, "optB88-vdW": -2.24, "spread": "0.77 eV (26%)"}, "reaction_energy_eV": {"r²SCAN+rVV10": -3.53, "rev-vdW-DF2": -2.98, "optB88-vdW": -2.74, "spread": "0.79 eV (22%)"}, "vibrations": "calculated", "log10_prefactor_per_second_at_250_C": 13.0, "notes_on_the_results": {"doubts": ["An approximate top stands in for its transition state, so its rate is rough."]}}, "log10_rate_of_the_fastest_reaction_per_site_per_second": {"r²SCAN+rVV10": [4.2, 4.1, 4.1], "rev-vdW-DF2": [4.2, 4.1, 4.1], "optB88-vdW": [4.2, 4.1, 4.1], "spread": [0.0, 0.0, 0.0]}, "notes_on_the_results": {"doubts": ["The bound molecule comes within 2.5 Å of its periodic image, so its energy includes that contact.", "The bound molecule has a bond far longer than in the gas (Ru–C, by 100%), so it's only loosely called whole. Its binding, and the barriers that count from it, are those of a molecule that has already opened or partly come apart."]}}}, "co_reactant_on_the_clean_surface": {"Ru(0001)": {"cell": "1.01 nm², 64 atoms before the gas, 3×3 k-points and 510 eV", "doubts": ["Some of these results are doubtful; see the notes after them."], "whole_molecule": {"shortest_distances_Å": {"its H to the face's Ru": 1.7}, "its_most_stretched_bond": "H–H, by 28%", "bader_charge_of_the_bound_molecule_e": -0.07, "binding_energy_eV": {"r²SCAN+rVV10": -0.68, "rev-vdW-DF2": -0.51, "optB88-vdW": -0.43, "spread": "0.25 eV (37%)"}, "vibrations": "calculated", "desorption": {"log10_prefactor_per_second_at_250_C": 14.7, "log10_rate_constant_per_second": {"r²SCAN+rVV10": [7.1, 8.5, 9.5], "rev-vdW-DF2": [9.1, 10.2, 10.9], "optB88-vdW": [10.1, 11.0, 11.6], "spread": [3.0, 2.5, 2.1]}}}, "fastest_reaction_by_r²SCAN+rVV10_at_250_C": {"equation": "H₂ → H* + H*", "doubts": ["Some of these results are doubtful; see the notes after them."], "sort": "scission of its H–H bond", "lengths_at_its_top_Å": {"H–H, parting": 1.17}, "bader_charge_of_the_gas's_atoms_at_its_end_e": -0.56, "barrier_eV": {"r²SCAN+rVV10": 0.02, "rev-vdW-DF2": 0.03, "optB88-vdW": 0.04, "spread": "0.02 eV"}, "top_eV": {"r²SCAN+rVV10": -0.66, "rev-vdW-DF2": -0.48, "optB88-vdW": -0.38, "spread": "0.28 eV (42%)"}, "reaction_energy_eV": {"r²SCAN+rVV10": -1.38, "rev-vdW-DF2": -1.17, "optB88-vdW": -1.04, "spread": "0.34 eV (25%)"}, "vibrations": "calculated", "notes_on_the_results": {"doubts": ["By r²SCAN+rVV10 at 250 °C its H could return within a second, so its rate holds only if that H is carried off."]}}, "log10_rate_of_the_fastest_reaction_per_site_per_second": {"r²SCAN+rVV10": [6.3, 6.2, 6.2], "rev-vdW-DF2": [6.3, 6.2, 6.2], "optB88-vdW": [6.3, 6.2, 6.2], "spread": [0.0, 0.0, 0.0]}, "notes_on_the_results": {"doubts": ["The bound molecule has a bond far longer than in the gas (H–H, by 28%), so it's only loosely called whole."]}}}, "co_reactant_on_what_the_precursor_leaves_at_250_C": {"SiO₂": {"the_fragment": "It's the product of O–H* + Ru(EtCp)(dmpd) → O–Ru(EtCp)* + Hdmpd. The fragment is taken as given. By r²SCAN+rVV10 at 250 °C and 10 Pa it forms at 10^-3.0 s⁻¹ for each site. That first reaction has doubts of its own. An atom that is called the face's may be the fragment's.", "whole_molecule": {"shortest_distances_Å": {"its H to the face's Ru": 1.74}, "its_most_stretched_bond": "H–H, by 15%", "bader_charge_of_the_bound_molecule_e": -0.03, "binding_energy_eV": {"r²SCAN+rVV10": -0.43, "rev-vdW-DF2": -0.35, "optB88-vdW": -0.35, "HSE06-D3(BJ)": -0.4, "ωB97M-V": -0.42, "spread": "0.08 eV (19%)"}, "vibrations": "calculated", "desorption": {"log10_prefactor_per_second_at_250_C": 15.3, "log10_rate_constant_per_second": {"r²SCAN+rVV10": [11.4, 12.1, 12.6], "rev-vdW-DF2": [12.3, 12.9, "at once"], "optB88-vdW": [12.3, 12.9, "at once"], "HSE06-D3(BJ)": [11.7, 12.4, 12.8], "ωB97M-V": [11.4, 12.2, 12.7], "spread": [0.9, 0.8, null]}}}, "fastest_reaction_by_r²SCAN+rVV10_at_250_C": {"equation": "Ru(EtCp)* + H₂ → RuH* + EtCpH", "doubts": ["Some of these results are doubtful; see the notes after them."], "sort": "transfer of its hydrogen to the fragment's EtCp", "lengths_at_its_top_Å": {"H–H, parting": 2.65, "H–C, forming": 2.07, "Ru–H, forming": 1.59}, "barrier_eV": {"r²SCAN+rVV10": 1.5, "rev-vdW-DF2": 1.35, "optB88-vdW": 1.42, "HSE06-D3(BJ)": 1.62, "ωB97M-V": 1.79, "spread": "0.44 eV (29%)"}, "top_eV": {"r²SCAN+rVV10": 1.08, "rev-vdW-DF2": 1.01, "optB88-vdW": 1.07, "HSE06-D3(BJ)": 1.22, "ωB97M-V": 1.37, "spread": "0.36 eV (33%)"}, "reaction_energy_with_the_by_product_in_the_gas_eV": {"r²SCAN+rVV10": 3.79, "rev-vdW-DF2": 3.8, "optB88-vdW": 3.93, "HSE06-D3(BJ)": 3.65, "ωB97M-V": 3.51, "spread": "0.42 eV (11%)"}, "the_same_with_the_product_settled_to_a_lower_form_which_the_rates_do_not_use_eV": {"r²SCAN+rVV10": 2.72, "rev-vdW-DF2": 3.04, "optB88-vdW": 3.13, "HSE06-D3(BJ)": 2.62, "ωB97M-V": 2.64, "spread": "0.51 eV (19%)"}, "desorption_barrier_of_the_by_product_eV": {"r²SCAN+rVV10": 3.89, "rev-vdW-DF2": 3.82, "optB88-vdW": 3.94, "HSE06-D3(BJ)": 3.64, "ωB97M-V": 3.35, "spread": "0.59 eV (15%)"}, "vibrations": "calculated and estimated", "log10_prefactor_per_second_at_250_C": 12.9, "notes_on_the_results": {"doubts": ["By r²SCAN+rVV10 at 250 °C its product mostly falls back, so its rate rests on the assumed further step, and would be higher if that is quicker.", "Its saddle is very loose, or another motion's."]}}, "log10_rate_of_the_fastest_reaction_per_site_per_second": {"r²SCAN+rVV10": [-10.3, -10.3, -10.3], "rev-vdW-DF2": [-11.1, -11.0, -11.0], "optB88-vdW": [-11.2, -11.1, -11.1], "HSE06-D3(BJ)": [-11.8, -11.3, -11.2], "ωB97M-V": [-13.6, -12.8, -12.5], "spread": [3.3, 2.5, 2.2]}, "other_reactions": [{"equation": "Ru(EtCp)* + H₂ → RuH(EtCp)* + H*, with that H on an atom that held the fragment", "doubts": ["Some of these results are doubtful; see the notes after them."], "r²SCAN+rVV10": {"top_eV": 0.44, "reaction_energy_eV": 0.41}, "notes_on_the_results": {"doubts": ["At 250 °C its product mostly falls back.", "Its product is only a shoulder just past the saddle, and no settled form of it was found."]}}]}}, "comparison": {"about": "These are calculated steps on ideal slabs, and no forecast of whether or where a film grows, even where the methods agree. A rule that we built on such steps called 22 of 50 published cases of selective deposition rightly (44%), where always saying “no selectivity” gets 25. What follows comes from the same states as the rates above. The precursor's uptake is how often an empty site gains it for at least a second. Where the bound molecule stays that long, every collision is assumed to count, less any that a calculated saddle before that state turns back. Otherwise it's the collisions times the chance of its likeliest reaction that leaves its central atom there. It has a range where a product can fall back or carry that atom off, or where the whole molecule, if it ignored its neighbours, would fill most sites but leaves within a second, as the further step that uses that state up takes a second or no time. Where r²SCAN+rVV10 has a by-product leave within that second, its calculated exit is the further step, and gives no range.", "log10_of_the_precursor's_uptake_on_Ru(0001)_over_that_on_SiO₂": {"r²SCAN+rVV10": ["0.0 to 7.8", 7.1, 5.8], "rev-vdW-DF2": ["0.1 to 9.6", 8.1, 6.6], "optB88-vdW": ["0.0 to 4.3", 4.3, 3.4], "spread": [5.3, 3.8, 3.2]}, "at_250_C": "By r²SCAN+rVV10, on Ru(0001) the precursor binds by 3.2 eV and stays, and is assumed to be taken up at every collision, which is an upper limit, as any barrier on its way in is left out. On Ru(0001) its bound state already has a bond far longer than in the gas, and so is partly reacted. On SiO₂ the precursor is taken up by reacting (O–H* + Ru(EtCp)(dmpd) → O–Ru(EtCp)* + Hdmpd), at very roughly 10^-3 s⁻¹. On SiO₂ the top is approximate, so the rate is rough. Its calculated uptake is at least tenfold faster on Ru(0001) by all 3 methods."}}